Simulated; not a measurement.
{"formula": "AuInS2", "space_group": "P6_3/mmc", "property": "Seebeck coefficient against doping and temperature", "of": {"carriers": "holes"}, "method": {"name": "Boltzmann equation at a constant relaxation time, on HSE06's bands with spin–orbit coupling, as our own script fitted them to its levels and r²SCAN's", "program": "The DFT code and BoltzTraP2 26.3.1", "known_error": "In our only tests with gaps over 1 eV in r²SCAN, on three oxides and TiCoSb, whose gaps reach 2.2 eV, it fell short of all 14 measured coefficients, typically by a third. Our checks add no k-points between the lines that a note describes, so a value can occasionally be off by several times what they show, above all where many bands cross near an edge, as in a supercell."}, "notes": ["Each mass is that of one parabolic band with as many holes and the same conductivity or Seebeck coefficient.", "The values without an axis are for grains of all orientations side by side.", "While one sign of carrier conducts, the coefficient depends on how the relaxation time changes with energy, and not on its length. The second set of values has scattering in proportion to the density of states, which in doped crystals missed measurements by more, nearly always falling short, and sometimes had the wrong sign.", "The highest power factor is sought among the dopings of 10¹⁷ to 10²¹ per cm³ that give the coefficient the carriers' own sign, and leave the Fermi level within 0.5 eV of the gap.", "Doping only moves the Fermi level in the static crystal's bands, which is crude at 10²¹ per cm³. Phonon drag and polarons are left out, and whether the crystal can be so doped or so heated isn't calculated.", "The remaining notes are on the crystal's structure and ground state.", "The gap in r²SCAN is typically 20 to 30% too narrow, by our tests."], "structure": {"cell": {"a": 3.882, "c": 14.609}, "sites": [["Au", "2c", "1/3", "2/3", 0.25], ["In", "2a", 0, 0, 0], ["S", "4f", "1/3", "2/3", 0.0937]], "relaxed_in": "r²SCAN", "starting_structure": "a calculated one, made by putting other elements into a structure from the Materials Project or the Crystallography Open Database and relaxing it with the learned potential PET-OMat"}, "values": {"net_doping_per_cm3": [1e+18, 1e+19, 1e+20, 1e+21], "seebeck_coefficient_microvolt_per_K": {"300 K": [659, 460, 264, 84], "600 K": [726, 527, 329, 137], "900 K": [762, 564, 366, 170]}, "seebeck_coefficient_with_scattering_by_density_of_states_microvolt_per_K": {"300 K": [638, 440, 244, 67], "600 K": [704, 506, 308, 117], "900 K": [740, 542, 344, 149]}, "seebeck_coefficient_by_axis_microvolt_per_K": {"a": {"300 K": [658, 460, 263, 82], "600 K": [722, 524, 326, 131], "900 K": [756, 558, 360, 163]}, "c": {"300 K": [659, 460, 264, 86], "600 K": [729, 531, 333, 142], "900 K": [768, 570, 372, 177]}}, "conductivity_over_relaxation_time_1e18_per_ohm_m_s": {"300 K": [0.045, 0.45, 4.5, 44], "600 K": [0.043, 0.43, 4.3, 41], "900 K": [0.04, 0.4, 4.0, 38]}, "conductivity_over_relaxation_time_by_axis_1e18_per_ohm_m_s": {"a": {"300 K": [0.035, 0.35, 3.5, 33], "600 K": [0.032, 0.32, 3.2, 30], "900 K": [0.029, 0.29, 2.9, 27]}, "c": {"300 K": [0.066, 0.66, 6.6, 65], "600 K": [0.064, 0.64, 6.4, 61], "900 K": [0.061, 0.61, 6.0, 58]}}, "undoped_seebeck_coefficient_microvolt_per_K": {"900 K": -442}, "undoped_seebeck_coefficient_with_scattering_by_density_of_states_microvolt_per_K": {"900 K": -963}, "undoped_seebeck_coefficient_by_axis_microvolt_per_K": {"a": {"900 K": -498}, "c": {"900 K": -378}}, "undoped_conductivity_over_relaxation_time_1e18_per_ohm_m_s": {"900 K": 0.00016}, "undoped_conductivity_over_relaxation_time_by_axis_1e18_per_ohm_m_s": {"a": {"900 K": 0.00013}, "c": {"900 K": 0.00023}}, "undoped_carriers_of_each_sign_per_cm3": {"900 K": 1100000000000000.0}, "fermi_level_below_the_valence_band_top_eV": {"300 K": [-0.14, -0.08, -0.01, 0.09], "600 K": [-0.32, -0.2, -0.08, 0.08], "900 K": [-0.53, -0.35, -0.16, 0.05]}, "conductivity_mass_in_electron_masses": {"300 K": [0.62, 0.62, 0.63, 0.64], "600 K": [0.66, 0.66, 0.66, 0.69], "900 K": [0.71, 0.71, 0.71, 0.75]}, "seebeck_mass_in_electron_masses": {"300 K": [3.6, 3.6, 3.5, 2.9], "600 K": [3.0, 3.0, 3.0, 2.7], "900 K": [2.7, 2.7, 2.7, 2.5]}, "highest_power_factor_over_relaxation_time_1e10_W_per_m_K2_s": {"300 K": 40, "600 K": 79, "900 K": 110}, "doping_at_that_power_factor_per_cm3": {"300 K": 4e+20, "600 K": 7e+20, "900 K": 9e+20}, "seebeck_coefficient_at_that_power_factor_microvolt_per_K": {"300 K": 156, "600 K": 170, "900 K": 176}, "gap_of_these_bands_eV": 1.82}, "ground_state": {"method": "r²SCAN", "program": "dft", "energy_above_hull_meV_per_atom": 0, "magnetic_order": "none"}, "notes_on_the_results": {"notes": ["The bands are r²SCAN's, corrected by a fit to HSE06's own levels at 40 k-points. Near the edges the fit misses a point that is left out of it by about 3 meV, on average.", "The bands have a gap of 1.82 eV, against a gap of 1.26 eV in r²SCAN with spin–orbit coupling.", "The sums count the calculated bands' states within 1.2 eV of the band edges, with BoltzTraP2's limit on the Fermi function's argument (fd._FD_XMAX) set to 60. For the second set, our script finds the mean squared velocity at each energy in bins of 0.005 meV, on up to eight randomly shifted k-meshes.", "BoltzTraP2 interpolated the bands from 455 k-points that symmetry leaves distinct, and misses further points near the edges by about 1 meV. The crystal's lattice planes lie up to 14.6 Å apart, so each k-point near a band edge was put on a line of 12 across the zone, at right angles to those planes. As a check, the sums were repeated with lines of half as many, and with a Fourier series that is smoother from one line to the next, each time with other random shifts. That changes the given tables of Seebeck coefficients and conductivities by 2% or less, with a coefficient's size taken as at least 86 μV/K and at most 500.", "The undoped values hang on the gap, and the coefficient above all on the assumption that electrons and holes have the same relaxation time. At 900 K they hold only for a perfect crystal, since a real one's defects can outnumber so few carriers. At 300 and 600 K so few carriers cross the gap that they aren't given."]}, "run_times": {"this_property": ["r²SCAN+SOC single point with band energies, 3 runs (8 atoms, 72 k-points): from 8 s (bands at 28 k-points) to 12 s (bands at 119 k-points) on 16 vCPUs (AMD EPYC), summing to 31 s.", "r²SCAN+SOC single point with band energies, 2 runs (8 atoms, 72 k-points): 22 s (bands at 9 k-points) and 27 s (bands at 10 k-points) on 4 vCPUs (Intel Xeon).", "Gaussian-process model of a hybrid's correction to the bands, 3 runs: 1 s each on 4 vCPUs (Intel Xeon), summing to 3 s.", "HSE06+SOC single point with band energies, 2 runs (8 atoms, 50 k-points, light settings): 84 s (bands at 18 k-points) and 93 s (bands at 12 k-points) on 16 vCPUs (AMD EPYC).", "r²SCAN+SOC single point with band energies, 2 runs (8 atoms, 72 k-points, bands at 135 k-points): 55 to 56 s each on 16 vCPUs (Intel Xeon).", "BoltzTraP2, band interpolation and Boltzmann transport, 3 runs (8 atoms, 8 bands): from 21 s to 28 s (both of those: 455 irreducible k-points) on 4 vCPUs (Intel Xeon), summing to 72 s.", "Together these used 93 vCPU-minutes."]}}